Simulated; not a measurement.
{"formula": "VF3", "space_group": "C2/c", "property": "electric field gradients and quadrupole couplings", "method": {"name": "r²SCAN+U (U = 1 eV on V)", "program": "dft", "known_error": "In our tests on 74 crystals, none a known magnet or with a U, 83 quadrupole couplings lay typically 10% from the measured ones, but small ones can be far off, and in four salts with nearly degenerate d orbitals Fe's Mössbauer splittings were mostly 1.6 to 3 times too large."}, "notes": ["The gradients are for atoms at rest. Vzz is the tensor's principal value of largest size. A coupling is the size of eQVzz/h, for the isotope's tabulated quadrupole moment Q (Stone, IAEA, INDC(NDS)-0833, 2021). A site's number counts its element's sites in the structure's order.", "The gradients are those of the magnetic state, whose order, uneven filling of the orbitals or slight distortion can give a site a gradient or an asymmetry that the structure's symmetry forbids. Where it makes a site's atoms differ, the largest is given. An NQR line leaves out the hyperfine field of that order, which would split it.", "The remaining notes are on the crystal's structure and ground state.", "The crystal's structure is within 0.1 Å of space group R-3c.", "In our tests on five chlorides and bromides, the gap in r²SCAN with a U was up to 1.5 eV too narrow. We have tested no fluoride, whose gap may be several eV too narrow.", "r²SCAN+U can choose the wrong magnetic order, or give one to a crystal that really has none.", "With a U, an order of the d orbitals can distort a crystal far more than it really does."], "caution": "The crystal's structure or ground state is in some doubt; see the notes after the results.", "structure": {"cell": {"a": 8.773, "b": 5.111, "c": 5.329, "beta": 122.66}, "sites": [["V", "4c", 0.25, 0.25, 0], ["F", "4e", 0, 0.6372, 0.25], ["F", "8f", 0.194, 0.0651, 0.2531]], "relaxed_in": "r²SCAN+U (U = 1 eV on V)", "starting_structure": "a measured one from the Crystallography Open Database"}, "values": {"sites": {"V": {"Vzz_1e21_V_per_m2": -7.92, "asymmetry": 0.26, "Vzz_axis": "at 90° to its shortest bond (to F)", "isotope": "51V", "quadrupole_coupling_size_MHz": 9.95, "highest_NQR_line_MHz": 2.12}, "F1": {"Vzz_1e21_V_per_m2": 10.2, "asymmetry": 0.02}, "F2": {"Vzz_1e21_V_per_m2": 9.64, "asymmetry": 0.13}}}, "ground_state": {"method": "r²SCAN+U", "program": "dft", "energy_above_hull_meV_per_atom": 0, "magnetic_order": "antiferromagnetic"}, "notes_on_the_results": {"notes": ["By Löwdin's projections, V's d orbitals hold 3.04 electrons, and dxy + dx²−y² − (dxz + dyz)/2 − dz² is −0.57, with z along the axis of Vzz. These counts move charge from anions to cations, so they compare only between sites with like neighbours, and to about 0.03 electron. A positive imbalance makes Vzz more positive, but uneven p orbitals, which aren't counted, often outweigh it.", "The remaining notes are on the crystal's structure and ground state.", "The crystal's relaxation began in space group R-3c with 8 atoms in the primitive cell, and didn't keep that symmetry.", "The electrons with a U may settle in several states, and this is the lowest that a search found in this cell."]}, "run_times": {"this_property": ["r²SCAN+U single point with electric field gradients (16 atoms, 256 k-points, spin-polarised): 20 s on 16 vCPUs (Intel Xeon).", "r²SCAN+U single point (16 atoms, 256 k-points, spin-polarised): 13 s on 16 vCPUs (AMD EPYC).", "Together these used 8.8 vCPU-minutes."]}}